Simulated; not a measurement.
{"formula": "CoPd5Cu6", "space_group": "Immm", "property": "plasma frequency and Fermi velocity", "method": {"name": "r²SCAN", "program": "The DFT code and BoltzTraP2 26.3.1", "known_error": "In our tests on 28 metals, its plasma frequencies missed the measured ones by 13% in the median and were mostly too high, most of all in the magnets Fe and FeSn, at 1.7 and 2.6 times the measured."}, "notes": ["BoltzTraP2 interpolated the bands from 4302 irreducible k-points. The sums over the Fermi surface are at 300 K, without spin–orbit coupling, averaged over magnetic domains. The plasma frequency is Drude's, unscreened. All electrons are taken to have one mean free path λ, which isn't calculated. Correlations that make electrons heavier are left out.", "These are the figures of the magnetic order that is given, and can change much with that order.", "The remaining notes are on the crystal's structure and ground state.", "r²SCAN puts the magnetic metals Cr, Fe and Co too low in energy beside many of their compounds, so one that has been made can seem unstable, most of all where that element is among its competing phases.", "r²SCAN can give a metal moments that are too large, or that the real one lacks, and can choose the wrong order."], "caution": "The crystal's structure or ground state is in some doubt; see the notes after the results.", "structure": {"cell": {"a": 4.198, "b": 5.912, "c": 12.574}, "sites": [["Co", "2a", 0, 0, 0], ["Pd", "2d", 0.5, 0, 0.5], ["Pd", "4i", 0, 0, 0.3353], ["Pd", "4j", 0.5, 0, 0.1699], ["Cu", "4h", 0, 0.262, 0.5], ["Cu", "8l", 0, 0.2435, 0.1633]], "relaxed_in": "r²SCAN", "starting_structure": "a calculated one from the Alexandria database"}, "values": {"plasma_frequency_eV": 5.21, "rms_fermi_velocity_1e5_m_per_s": 7.35, "resistivity_times_mean_free_path_1e-16_ohm_m2": 13.8, "lowest_plasma_frequency_eV": 5.05, "highest_plasma_frequency_eV": 5.39, "resistivity_times_mean_free_path_along_best_axis_1e-16_ohm_m2": 13.1, "resistivity_times_mean_free_path_along_worst_axis_1e-16_ohm_m2": 14.5}, "ground_state": {"method": "r²SCAN", "program": "dft", "energy_above_hull_meV_per_atom": 39, "magnetic_order": "antiferromagnetic"}, "notes_on_the_results": {"notes": ["The plasma frequency is 5.39 eV along a, 5.19 along b and 5.05 along c, with a root mean square of 5.21. On their own k-mesh, these sums have 0.25 states per eV and atom at the Fermi level.", "The resistivity times λ is 13.1 × 10⁻¹⁶ Ω m² along a, 13.8 along b and 14.5 along c, with a harmonic mean of 13.8.", "The remaining notes are on the crystal's structure and ground state.", "The crystal's relaxation moved far from the starting structure."]}, "run_times": {"this_property": ["r²SCAN single point with band energies, 48 runs (24 atoms, 400 k-points, spin-polarised): from 1.8 min (bands at 160 k-points) to 6.4 min (bands at 179 k-points) on 16 vCPUs, summing to 3.4 h.", "BoltzTraP2, band interpolation and Boltzmann transport, 4 runs (24 atoms): from 12 s (26 bands, 82 irreducible k-points) to 37 s (28 bands, 1,528 irreducible k-points) on 4 vCPUs (Intel Xeon), summing to 90 s.", "BoltzTraP2, band interpolation and Boltzmann transport (24 atoms, 28 bands, 4,302 irreducible k-points): 62 s on 32 vCPUs (Intel Xeon).", "Together these used 55 vCPU-hours."]}}